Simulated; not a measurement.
{"formula": "Mg3Pd4Ga7", "space_group": "C2/m", "property": "relaxed structure and formation energy", "method": {"name": "r²SCAN", "program": "dft", "known_error": "On alloys and other crystals with few anions or none in our tests, it missed measured formation enthalpies by 0.05 eV per atom and volumes by 1.5% on average. Its competing phases and elements may have used any of our builds. Put on one zero, their energies agreed within 0.13 meV per atom in nine of ten, but about one magnetic run in fifty ended in another state."}, "notes": ["The hull is built from a list of measured and predicted phases of these elements, in the same method. Most of those were relaxed by a learned potential and then loosely by DFT, which in a few left the potential's cell as it was.", "In our tests the cohesive energies of 22 transition metals missed by 0.4 eV per atom on average, and a compound carries its elements' errors in proportion.", "The states at the Fermi level are averaged over about 0.1 eV.", "A label such as Mg1 counts that element's sites, in the structure's order.", "The formation energy is relative to hcp Mg, fcc Pd (ferromagnetic in r²SCAN, unlike the real metal; the moments lower that metal by about 10 meV per Pd atom) and α-Ga.", "Our list of phases has no other structure of this formula, so none was compared."], "caution": "Some of these results are doubtful; see the notes after them.", "structure": {"cell": {"a": 12.873, "b": 4.376, "c": 10.089, "beta": 122.6}, "sites": [["Mg", "2a", 0, 0, 0], ["Mg", "4i", 0.3554, 0, 0.2929], ["Pd", "4i", 0.0795, 0, 0.8093], ["Pd", "4i", 0.2374, 0, 0.6718], ["Ga", "2c", 0, 0, 0.5], ["Ga", "4i", 0.1726, 0, 0.385], ["Ga", "4i", 0.3151, 0, 0.9666], ["Ga", "4i", 0.4627, 0, 0.7931]], "relaxed_in": "r²SCAN", "before_relaxation": {"source": "a calculated one from the Alexandria database", "space_group": "C2/m", "cell": {"a": 13.626, "b": 4.29, "c": 9.536, "beta": 117.7}, "sites": [["Mg", "2a", 0, 0, 0], ["Mg", "4i", 0.3415, 0, 0.3295], ["Pd", "4i", 0.1058, 0, 0.8103], ["Pd", "4i", 0.285, 0, 0.7024], ["Ga", "2c", 0, 0, 0.5], ["Ga", "4i", 0.1543, 0, 0.395], ["Ga", "4i", 0.3182, 0, 0.9856], ["Ga", "4i", 0.4837, 0, 0.7595]]}}, "values": {"formation_energy_eV_per_atom": -0.45, "energy_above_hull_meV_per_atom": 55, "cohesive_energy_eV_per_atom": 3.41, "band_gap_eV": 0.0, "states_at_fermi_level_per_eV_per_atom": 0.29, "unenhanced_sommerfeld_coefficient_mJ_per_K2_per_mol_of_atoms": 0.69, "density_g_per_cm3": 6.84, "volume_Å3_per_atom": 17.1, "magnetic_order": "none", "dimensions_of_bonding": 3, "is_polar": false, "nearest_neighbours_Å": {"Pd–Ga": 2.47, "Mg–Pd": 2.61}, "neighbours": {"Mg1": "2 Pd at 2.62 Å and 10 Ga (4 at 2.88, 4 at 3.11 and 2 at 3.28 Å)", "Mg2": "4 Pd (2 at 2.61 and 2 at 2.74 Å) and 7 Ga at 2.90 to 3.20 Å", "Pd1": "7 Ga at 2.56 to 2.90 Å, 3 Mg (1 at 2.62 and 2 at 2.74 Å) and 1 Pd at 3.02 Å", "Pd2": "6 Ga at 2.47 to 2.68 Å, 2 Mg at 2.61 Å and 1 Pd at 3.02 Å", "Ga1": "4 Pd (2 at 2.58 and 2 at 2.71 Å), 4 Mg at 2.90 Å and 2 Ga at 3.01 Å", "Ga2": "4 Pd (1 at 2.54, 2 at 2.68 and 1 at 2.74 Å), 5 Ga (2 at 2.77, 1 at 3.01 and 2 at 3.03 Å) and 2 Mg at 2.96 and 3.28 Å", "Ga3": "4 Pd (1 at 2.56, 1 at 2.58 and 2 at 2.90 Å), 4 Ga (1 at 2.57, 2 at 3.05 and 1 at 3.20 Å) and 5 Mg (1 at 3.04, 2 at 3.11 and 2 at 3.20 Å)", "Ga4": "3 Pd (1 at 2.47 and 2 at 2.61 Å), 4 Ga (1 at 2.57, 2 at 2.77 and 1 at 3.20 Å) and 3 Mg (2 at 2.88 and 1 at 2.90 Å)"}, "shortest_distances_of_other_pairs_Å": {"Mg–Mg": 3.82}, "lowest_mixture_of_other_formulas": [{"formula": "Mg2Pd2Ga3", "space_group": "C2/m", "share_of_atoms": 0.667, "formation_energy_eV_per_atom": -0.54, "structure_is_from": "Alexandria"}, {"formula": "Pd3Ga7", "space_group": "Im-3m", "share_of_atoms": 0.238, "formation_energy_eV_per_atom": -0.418, "structure_is_from": "the Materials Project"}, {"formula": "MgPdGa2", "space_group": "Cmcm", "share_of_atoms": 0.095, "formation_energy_eV_per_atom": -0.476, "structure_is_from": "OQMD"}], "energy_above_that_mixture_meV_per_atom": 55}, "notes_on_the_results": {"notes": ["DFT reaches this structure both by itself and after a learned potential has taken the relaxation's first steps. No distortion of lower symmetry was looked for, except any that an order of spins or orbitals brings, so the crystal may be unstable against one.", "The crystal's relaxation moved far from the starting structure.", "No moments survive from a start with parallel spins."]}, "run_times": {"relaxation_and_ground_state": ["The learned potential PET-MAD, first guess at the structure, which DFT may not use (14 atoms): 12 s on 4 vCPUs (Intel Xeon).", "r²SCAN single point, 3 runs (14 atoms): from 12 s (48 k-points, spin-polarised) to 29 s (144 k-points, light settings) on 4 vCPUs, summing to 56 s.", "r²SCAN single point, 2 runs (14 atoms): 13 s (400 k-points) and 26 s (144 k-points, spin-polarised, light settings) on 16 vCPUs.", "r²SCAN relaxation, 4 runs (14 atoms): from 16 s (81 k-points, 5 steps) to 54 s (189 k-points, 11 steps) on 16 vCPUs (Intel Xeon), summing to 2.3 min.", "r²SCAN single point with band energies (14 atoms, 200 k-points, bands at 270 k-points): 31 s on 16 vCPUs (Intel Xeon).", "Together these used 60 vCPU-minutes."]}}